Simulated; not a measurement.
{"formula": "C6H6CuIN2O", "space_group": "P2_1/c", "property": "band gap under pressure", "method": {"name": "r²SCAN+rVV10, from cells of slightly less and more volume with the shape and atoms relaxed, at 0 K", "program": "dft", "known_error": "In our tests of r²SCAN on nine mostly stiff crystals without moments, the gap's dE/d ln V was on average 1.0 eV from the measured one and its dE/dP 7 meV per GPa, though a soft crystal's error per GPa can be many times that."}, "notes": ["The slopes leave out spin–orbit coupling, which can change them.", "The remaining notes are on the crystal's structure and ground state.", "Another structure of this formula may hold other molecules, as an isomer does, and then isn't a form of the same compound.", "r²SCAN binds monovalent Cu in halides too weakly against divalent Cu and the metal, by 0.3 to 0.5 eV for each Cu atom in our tests against measurement. So it makes the real CuCl, CuBr and CuI unstable, and halides with less Cu too stable.", "r²SCAN+rVV10 puts Cu's and Ag's filled d levels too high, so such a compound's gap is typically 0.6 to 1.1 eV too narrow, and can close."], "caution": "Some of these results are doubtful; see the notes after them.", "structure": {"cell": {"a": 13.383, "b": 3.98, "c": 16.31, "beta": 108.42}, "sites": [["Cu", "4e", 0.0683, 0.0362, 0.2536], ["C", "4e", 0.1495, 0.214, 0.6203], ["C", "4e", 0.2202, 0.1307, 0.5775], ["C", "4e", 0.2786, 0.0192, 0.2285], ["C", "4e", 0.325, 0.2286, 0.6124], ["C", "4e", 0.3547, 0.097, 0.1904], ["C", "4e", 0.4052, 0.1389, 0.5696], ["O", "4e", 0.4981, 0.0921, 0.6136], ["N", "4e", 0.177, 0.1098, 0.1942], ["N", "4e", 0.3695, 0.1077, 0.4836], ["H", "4e", 0.0676, 0.1384, 0.5952], ["H", "4e", 0.193, -0.0171, 0.5189], ["H", "4e", 0.2987, 0.6228, 0.7883], ["H", "4e", 0.2952, 0.3237, 0.95], ["H", "4e", 0.419, 0.0419, 0.4492], ["H", "4e", 0.4355, 0.0196, 0.2211], ["I", "4e", 0.1146, 0.5507, 0.3658]], "relaxed_in": "r²SCAN+rVV10", "starting_structure": "a measured one from the Crystallography Open Database"}, "values": {"gap_slope_with_pressure_meV_per_GPa": null, "gap_slope_with_log_volume_eV": null, "least_direct_gap_slope_with_log_volume_eV": null, "hydrostatic_bulk_modulus_GPa": null}, "ground_state": {"method": "r²SCAN+rVV10", "program": "dft", "energy_above_hull_meV_per_atom": 186, "band_gap_eV": 1.45, "band_gap_with_spin_orbit_eV": 1.41, "magnetic_order": "none"}, "notes_on_the_results": {"notes": ["Under pressure the structure rearranges, with atoms moving by up to 0.33 Å, so the numbers that follow may be far off, and don't count as results. With 2% less and more volume (steps of 0.02 in ln V), and the shape and atoms relaxed, the pressure changes by +0.24 and −0.27 GPa, which is a bulk modulus of 12.6 GPa. Each 1% of volume changes a by 0.14%, b by 0.19% and c by 0.56%, and the angles too. The r²SCAN+rVV10 gap changes by −99 meV when squeezed and by −11 meV when stretched. Those make no single slope. The squeezed side alone gives a dE/d ln V of 4.96 eV and the stretched side −0.55, and neither counts as a result. The least direct gap changes by −108 meV when squeezed and by +52 meV when stretched. Those make no single slope. The squeezed side alone gives a dE/d ln V of 5.41 eV and the stretched side 2.59, and neither counts as a result.", "Its elastic constants didn't settle whether the structure is mechanically stable, and these results are for it with its symmetry kept.", "The remaining notes are on the crystal's structure and ground state.", "Its volume ends 6% smaller than in the measured structure from which it began. The calculation leaves out thermal and zero-point expansion.", "Another structure of this formula, a measured one (COD 7110881) in space group P2_1/c too but with its atoms arranged differently, lies 130 meV per atom above the crystal."]}, "run_times": {"this_property": ["r²SCAN+rVV10 relaxation in a fixed cell, 9 runs (68 atoms, 56 k-points): from 34 s (1 step) to 3.5 min (9 steps) on 16 vCPUs, summing to 20 min.", "r²SCAN+rVV10 single point with band energies, 3 runs (68 atoms, 18 k-points, bands at 35 k-points): 32 to 46 s each on 16 vCPUs (Intel Xeon), summing to 1.9 min.", "Together these used 5.8 vCPU-hours."]}}